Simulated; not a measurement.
{"formula": "Rb2(SH)Br", "space_group": "P2_1/m", "property": "band gap", "method": {"name": "HSE06, without phonons or spin–orbit coupling, but for the values that name the coupling", "program": "dft", "known_error": "In our tests on crystals other than halides to which it gave 4 to 6 eV, HSE06 missed 14 measured band gaps by 0.4 eV on average, nearly always too narrow, and 28 edges of absorption by as much, either way."}, "values": {"band_gap_eV": 4.54, "gap_type": "direct", "valence_top_at": "Γ", "conduction_bottom_at": "Γ", "least_direct_gap_eV": 4.54, "band_gap_with_spin_orbit_eV": 4.52}, "structure": {"cell": {"a": 6.83, "b": 5.034, "c": 9.215, "beta": 98.22}, "sites": [["Rb", "2e", 0.2207, 0.25, 0.3755], ["Rb", "2e", 0.2644, 0.25, 0.8928], ["H", "2e", 0.6302, 0.25, 0.7465], ["S", "2e", 0.7655, 0.25, 0.868], ["Br", "2e", 0.7208, 0.25, 0.367]], "relaxed_in": "r²SCAN+rVV10", "starting_structure": "a calculated one from the Alexandria database"}, "ground_state": {"method": "r²SCAN+rVV10", "program": "dft", "energy_above_hull_meV_per_atom": 14, "band_gap_eV": 3.86, "magnetic_order": "none"}, "notes_on_the_results": {"notes": ["The gap with spin–orbit coupling is HSE06's, less the 0.02 eV that the coupling takes from the gap in r²SCAN on this structure."]}, "run_times": {"this_property": ["HSE06 single point with band energies (10 atoms, 18 k-points, bands at 7 k-points): 11 s on 16 vCPUs (AMD EPYC).", "r²SCAN single point, 2 runs (10 atoms): 8 s (36 k-points) and 15 s (120 k-points) on 4 vCPUs.", "r²SCAN single point with band energies (10 atoms, 36 k-points, bands at 77 k-points): 5 s on 16 vCPUs (AMD EPYC).", "r²SCAN single point with band energies (10 atoms, 36 k-points, bands at 5 k-points): 9 s on 4 vCPUs (AMD EPYC).", "r²SCAN+SOC single point with band energies (10 atoms, 36 k-points, with a search for the band edges over many further k-points): 5 s on 16 vCPUs (AMD EPYC).", "Together these used 7.7 vCPU-minutes.", "Of these, the runs added for a study of the band edges with spin–orbit coupling (methods run: r²SCAN, r²SCAN+SOC) used 4.8 vCPU-minutes.", "A calculation may also rest on runs that weren't added for it."]}}